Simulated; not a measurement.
{"formula": "TmCd", "space_group": "Pm-3m", "property": "the elastic constants, and the bulk, shear and Young's moduli", "method": {"name": "small strains, starting from the crystal as relaxed in r²SCAN+D4", "program": "our DFT code", "run_in": "r²SCAN+D4", "as_run": ["Our DFT code strained the relaxed crystal, in r²SCAN+D4."], "in_general": "The cell is strained slightly along each independent direction, its atoms are relaxed, and the elastic constants are read from the stresses, in the ground state's own method and magnetic order. The moduli are Hill's means for a dense polycrystal at 0 K. They say how a perfect crystal gives at first, and nothing of when it yields or breaks. Our DFT code, VASP or ABINIT gives the forces and stresses, and our own scripts fit the constants to them. Outside our DFT code they also relax the atoms, and they correct VASP's stress for its cutoff.", "caveats": ["Our PAW files hold the 4f electrons of Tm in the core, as those of a trivalent ion, so its 4f moments and levels are left out unless a method treats that shell by name."]}, "notes": ["Our DFT code strained the relaxed crystal, in r²SCAN+D4."], "caution": "Some of these results are doubtful; see the notes after them.", "values": {"bulk_modulus_in_GPa": 68, "shear_modulus_in_GPa": 33, "Young's_modulus_in_GPa": 86}, "structure": {"cell": {"a": 3.657}, "sites": [["Tm", "1a", 0, 0, 0], ["Cd", "1b", 0.5, 0.5, 0.5]], "relaxed_in": "r²SCAN+D4", "starting_structure": "a measured one from the Crystallography Open Database"}, "notes_on_the_results": {"notes": ["Elastic constants in GPa (atoms relaxed under strains of about 2%): C₁₁ = 90.5, C₁₂ = 56.9, C₄₄ = 52.9.", "A polycrystal, by Hill's mean: bulk modulus 68.1 GPa, shear modulus 33.4 GPa, Young's modulus 86.2 GPa, Poisson's ratio 0.29. The crystal is so anisotropic that the mean is only a rough guide, since Reuss's and Voigt's bounds put the shear modulus between 28.4 and 38.4 GPa.", "A scan of these strained cells with the program dftd4 found no sharp step in D4."]}, "run_times": {"this_calculation": ["Our DFT code, r²SCAN+D4 relaxation in a fixed cell for the elastic constants, 2 runs (2 atoms, 22×22×22 k-mesh, 1 step): 19 s each on 16 vCPUs (AMD EPYC).", "Our DFT code, r²SCAN+D4 relaxation in a fixed cell for the elastic constants (2 atoms, 22×22×22 k-mesh, 1 step): 18 s on 4 vCPUs (Intel Xeon).", "dftd4, D4 dispersion coefficients under strain (2 atoms): 1 s on 4 vCPUs (Intel Xeon).", "Together these used 11 vCPU-minutes."]}}